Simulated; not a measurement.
{"formula": "VCrRuGa", "space_group": "F-43m", "property": "band gap", "method": {"name": "HSE06, without phonons or spin–orbit coupling", "program": "dft", "known_error": "In our tests HSE06 closed several narrow gaps, of up to 0.3 eV, and an optical one of 0.75 eV. A zero can also be false where the real crystal has a lower symmetry."}, "notes": ["The remaining notes are on the crystal's structure and ground state.", "r²SCAN puts the magnetic metals Cr, Fe and Co too low in energy beside many of their compounds, so one that has been made can seem unstable, most of all where that element is among its competing phases.", "r²SCAN can give a metal moments that are too large, or that the real one lacks, and can choose the wrong order."], "structure": {"cell": {"a": 5.991}, "sites": [["V", "4a", 0, 0, 0], ["Cr", "4c", 0.25, 0.25, 0.25], ["Ru", "4d", 0.75, 0.75, 0.75], ["Ga", "4b", 0.5, 0.5, 0.5]], "relaxed_in": "r²SCAN", "starting_structure": "a calculated one from the Open Quantum Materials Database"}, "values": {"band_gap_eV": 0.0}, "ground_state": {"method": "r²SCAN", "program": "dft", "energy_above_hull_meV_per_atom": 13, "band_gap_eV": 0.0, "magnetic_order": "ferrimagnetic"}, "notes_on_the_results": {"notes": ["It isn't counted as a half-metal in HSE06: the majority spin has a gap of 0.10 eV, but the Fermi level lies at or beyond its lower edge."]}, "run_times": {"this_property": ["HSE06 single point with band energies (4 atoms, 7×7×7 k-mesh, bands at 7 k-points, spin-polarised): 32 s on 16 vCPUs (AMD EPYC).", "HSE06 single point (4 atoms, 7×7×7 k-mesh, spin-polarised): 18 s on 16 vCPUs (AMD EPYC).", "Together these used 13 vCPU-minutes."]}}